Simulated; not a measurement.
{"step": "Ga• + HCl → Ga–Cl + H", "site": "a dangling bond on Ga, backed by three As", "place": "1.0 Å into the GaAs from interface 2, the lower (110) face of GaAs under HfO₂", "stack": "HfO₂ on GaAs(110)", "series": ["a molecule that passivates one dangling bond and frees an H atom (at H104, a dangling bond on Ga, backed by three As) in a stack of HfO₂ on GaAs(110), by the molecule", "the step X• + HCl → X–Cl + H (X is the site's own atom), at the dangling bonds in a stack of HfO₂ on GaAs(110)"], "model": "The clean cell has 217 atoms and is 11.3 × 12.0 Å in the plane. It repeats 16 Å of GaAs and 11 Å of amorphous HfO₂, with no vacuum. The cell is a periodic stack of 16 Å of GaAs(110), at its own r²SCAN lattice in the plane, and 11 Å of amorphous HfO₂, of about 9.7 g/cm³. The channel's two faces have 10 As–Hf, 10 Ga–O, 2 Ga–H and 2 As–H bonds. The film has just enough oxygen to close every shell. The learned potentials NEP89 and PET-MAD melted the film and cooled it over about 160 ps, with restraints that kept the faces' chosen bonds, the layers and a small dipole, and kept it from crystallising. It was chosen from several such quenches for a clean gap and a weak field in the channel, in r²SCAN. r²SCAN made and undid 12 defects in it, to let it settle, and relaxed its atoms and its period. A real interface has many local structures, and this is only one model. Its faces' As was allowed to bond to the film's metal but not to O, which sets a large dipole. One As atom there is threefold. In HSE06 the film's bands, and probably its defects' levels with them, lie 1.1 eV lower against the channel than on a cation-terminated (001) face, and the barrier for electrons is 1.0 eV in place of 2.1.", "method": "Plane-wave PAW DFT in our DFT code, with waves that fade out about a cutoff of 510 eV and end at 561, the one k-point (¼, ¼, ¼) and 0.01 eV of Gaussian smearing. A model of springs sketched routes for this step, with its possible partners and the sides from which they meet. PET-MAD and another learned potential followed those, and proposed 2 routes. The meta-GGA r²SCAN took a single point at each one's top, and relaxed the ends of each, with all atoms free in a fixed lattice. It ran a climbing-image nudged elastic band of five inner images on 1 of them. The screened hybrid HSE06 then relaxed that route's ends and band again. The values in the double range-separated hybrid HISS and the long-range corrected hybrid LC-ωPBE are single points on HSE06's structures. The values in r²SCAN+rVV10 and the GGA RPBE are single points on r²SCAN's structures. The periodic images of each stage's fitted dipole are removed by this study's own model of layered dielectrics. Every functional's start, top and end were solved with a search for lower electronic states. This is one step at one site of one model, and another mechanism can be lower. The energies have no vibrations, tunnelling or temperature.", "known_errors": "Against 10 measured activation energies of H₂'s reaction with dangling bonds and of the H's loss, with zero-point terms, HSE06 was 0.35 eV off on average (16% of their size). That missed our marks, but beat predicting no change between like cases. The others' mean misses were: HISS 0.36 eV (17%), r²SCAN 0.39 eV (18%). At the Si and Ge of a channel, its barriers counted from H₂ in the gas were on average 0.33 eV too low (21%), and its energies to free an H atom 0.48 eV too high (18%). Some of the measured barriers count from H₂ dissolved in the oxide, which could move that first error by 0.1 eV (6%) either way. Those are all in Si, SiGe, SiC or SiO₂, and no other material's, passivant's or step's energy was checked. In 162 cases drawn at random, a wider search from another seed found a top over 0.1 eV lower in r²SCAN for 11, by up to 1.05 eV (65% of its barrier). In 124 cases, VASP's r²SCAN barrier on the same structures differed by 0.01 eV on average (0.9%). A site alone was relaxed once from the clean stack's structure, with no search for lower forms. ", "notes": ["In HSE06 and r²SCAN the H that is given off ends bonded to As7 and Hf170, and not as a free atom.", "In HSE06 the program warned that an end may lie above its minimum, which would make the barrier from it too low."], "conventions": "The reaction energy is the end's less the start's. Each is this route's own local minimum, with the reactants or the products side by side, and their lowest form can lie well under it. Atoms keep their numbers in the clean stack, but for added ones and the site's own H, which follow those, and z runs across the layers. Each near atom is given in one periodic image, so a bond may cross the cell's edge. An IAO charge is an atom's charge in our DFT code's intrinsic atomic orbitals.", "bonds_in_HSE06": {"broken": ["Cl218–H219"], "formed": ["Ga2–Cl218", "As7–H219", "Hf170–H219"]}, "barrier_eV": {"HSE06": 0.37, "HISS": 0.49, "LC-ωPBE": 0.66, "r²SCAN": 0.18, "r²SCAN+rVV10": 0.17, "RPBE": 0.18}, "reverse_barrier_eV": {"HSE06": 1.34, "HISS": 1.58, "LC-ωPBE": 1.88, "r²SCAN": 1.26, "r²SCAN+rVV10": 1.24, "RPBE": 1.02}, "reaction_energy_eV": {"HSE06": -0.98, "HISS": -1.09, "LC-ωPBE": -1.21, "r²SCAN": -1.08, "r²SCAN+rVV10": -1.06, "RPBE": -0.84}, "eV over the neutral dangling bond alone and HCl in the gas": {"start": {"HSE06": 1.24, "HISS": 1.2, "LC-ωPBE": 1.22, "r²SCAN": 1.03, "r²SCAN+rVV10": 0.7, "RPBE": 1.91}, "top": {"HSE06": 1.6, "HISS": 1.69, "LC-ωPBE": 1.88, "r²SCAN": 1.21, "r²SCAN+rVV10": 0.87, "RPBE": 2.09}, "end": {"HSE06": 0.26, "HISS": 0.11, "LC-ωPBE": 0.0, "r²SCAN": -0.04, "r²SCAN+rVV10": -0.36, "RPBE": 1.07}}, "eV over the neutral passivated site alone and a free H atom": {"start": {"HSE06": 0.28, "HISS": 0.45, "LC-ωPBE": 0.62, "r²SCAN": 0.21, "r²SCAN+rVV10": 0.13, "RPBE": 0.19}, "top": {"HSE06": 0.65, "HISS": 0.94, "LC-ωPBE": 1.29, "r²SCAN": 0.39, "r²SCAN+rVV10": 0.31, "RPBE": 0.37}, "end": {"HSE06": -0.69, "HISS": -0.64, "LC-ωPBE": -0.59, "r²SCAN": -0.87, "r²SCAN+rVV10": -0.93, "RPBE": -0.65}}, "reaction_energy_between_the_separated_parts_eV": {"HSE06": 0.95, "HISS": 0.75, "LC-ωPBE": 0.59, "r²SCAN": 0.82, "r²SCAN+rVV10": 0.56, "RPBE": 1.72}, "agreement_of_the_functionals": {"spread_of_the_barrier": "0.49 eV, or 132% of HSE06's barrier", "all_give_the_reaction_energy_one_sign": true}, "paths": {"HSE06": {"distance_along_it_angstrom": [0.0, 0.76, 1.32, 2.02, 3.08, 3.83, 4.65], "uncorrected_energy_eV": [0.0, 0.09, 0.37, -0.08, -0.67, -0.6, -0.97], "lengths_angstrom": {"Ga2–Cl218": [2.86, 2.83, 2.59, 2.36, 2.26, 2.25, 2.24], "As7–H219": [2.53, 2.19, 1.76, 1.54, 1.54, 1.58, 1.89], "Hf170–H219": [3.36, 2.99, 2.76, 2.47, 2.29, 2.25, 2.0], "Cl218–H219": [1.3, 1.33, 1.67, 2.43, 3.01, 3.25, 3.27]}}, "r²SCAN": {"distance_along_it_angstrom": [0.0, 0.63, 1.18, 1.64, 2.24, 2.85, 3.33], "uncorrected_energy_eV": [0.0, 0.18, -0.48, -0.64, -0.77, -1.02, -1.07], "lengths_angstrom": {"Ga2–Cl218": [2.83, 2.5, 2.28, 2.26, 2.25, 2.24, 2.24], "As7–H219": [2.5, 2.25, 1.66, 1.58, 1.74, 1.93, 1.9], "Hf170–H219": [3.33, 3.08, 2.93, 2.77, 2.29, 2.01, 2.0], "Cl218–H219": [1.31, 1.4, 1.99, 2.41, 2.74, 3.04, 3.26]}}}, "hydrogen's_vibrations_in_r²SCAN": {"moving_atoms_with_all_others_held": ["H219"], "harmonic_modes_per_cm": {"start": [301, 456, 2519], "top": ["334i", 533, 656], "end": [430, 873, 1190]}, "zero_point_energy_to_add_eV": {"barrier": {"H": -0.129, "D": -0.092}, "reverse_barrier": {"H": -0.081, "D": -0.057}, "reaction_energy": {"H": -0.049, "D": -0.034}}}, "rates": {"about": "Estimates as (kT/h) exp(−barrier/kT), with any zero-point term above, and with no entropy or tunnelling. They are for atoms that already lie as at that end, so the supply of a reactant isn't in them. A barrier under 0.15 eV has none, nor has a path with no top between its ends, or an end that is held or that lies over a dip. The isotope ratio is from the harmonic partition functions of the modes above. An error of 0.1 eV is a factor of 18 at 125 °C, and of 6 at 400 °C.", "forward at 125 °C": {"log10_per_second": {"HSE06": 9.9, "HISS": 8.3, "LC-ωPBE": 6.2}, "spread_in_decades": 3.7, "rate_over_that_with_D_for_every_moving_H": 3.4}, "forward at 400 °C": {"log10_per_second": {"HSE06": 11.3, "HISS": 10.4, "LC-ωPBE": 9.2}, "spread_in_decades": 2.1, "rate_over_that_with_D_for_every_moving_H": 2.2}, "reverse at 125 °C": {"log10_per_second": {"HSE06": -3.0, "HISS": -6.1, "LC-ωPBE": -9.9, "r²SCAN": -2.0, "r²SCAN+rVV10": -1.8, "RPBE": 1.0}, "spread_in_decades": 10.9, "rate_over_that_with_D_for_every_moving_H": 2.0}, "reverse at 400 °C": {"log10_per_second": {"HSE06": 3.7, "HISS": 1.9, "LC-ωPBE": -0.3, "r²SCAN": 4.3, "r²SCAN+rVV10": 4.5, "RPBE": 6.1}, "spread_in_decades": 6.4, "rate_over_that_with_D_for_every_moving_H": 1.6}}, "electrons_in_HSE06": {"gap of GaAs, eV": 1.25, "start": {"iao_charges": {"Cl218": -0.04, "H219": 0.22, "Ga2": 0.06}, "hirshfeld_spins": {"Ga2": 0.24, "As14": 0.09, "As3": 0.09, "As1": 0.08}, "localised orbitals over the valence edge of GaAs": [{"eV": 1.01, "spin": "up", "filling": 1.0, "largest_shares": {"Ga2": 0.25, "As14": 0.09, "As3": 0.08, "As1": 0.08}}, {"eV": 1.81, "spin": "down", "filling": 0.0, "largest_shares": {"Ga2": 0.17, "As14": 0.07, "As3": 0.06, "As1": 0.06}}]}, "top": {"iao_charges": {"Cl218": -0.22, "H219": 0.12, "Ga2": 0.08}, "hirshfeld_spins": {"Ga2": 0.19, "As14": 0.1, "As1": 0.09, "As3": 0.08}, "localised orbitals over the valence edge of GaAs": [{"eV": 1.41, "spin": "up", "filling": 1.0, "largest_shares": {"Ga2": 0.2, "As14": 0.1, "As1": 0.09, "As3": 0.08}}]}, "end": {"iao_charges": {"Cl218": -0.28, "H219": -0.14, "Ga2": 0.23}, "hirshfeld_spins": {"As7": 0.25, "Hf170": 0.2, "H219": 0.17, "Ga8": 0.06}, "localised orbitals over the valence edge of GaAs": [{"eV": 0.07, "spin": "up", "filling": 1.0, "largest_shares": {"As7": 0.22, "H219": 0.19, "Hf170": 0.09, "As20": 0.07}}, {"eV": 1.31, "spin": "down", "filling": 0.0, "largest_shares": {"H219": 0.2, "As7": 0.18, "Hf170": 0.1, "Ga8": 0.08}}]}}, "ends_in_HSE06": {"start": [{"atom": "Cl218", "bonds_angstrom": {"H219": 1.299, "Hf184": 2.998}, "bond_angles_degrees": [97.8]}, {"atom": "H219", "bonds_angstrom": {"Cl218": 1.299}}, {"atom": "Ga2", "bonds_angstrom": {"As1": 2.482, "As14": 2.503, "As3": 2.519}, "bond_angles_degrees": [111.2, 122.6, 124.1]}], "end": [{"atom": "Cl218", "bonds_angstrom": {"Ga2": 2.237, "Hf184": 2.886}, "bond_angles_degrees": [124.5]}, {"atom": "H219", "bonds_angstrom": {"As7": 1.887, "Hf170": 2.001}, "bond_angles_degrees": [101.8]}, {"atom": "Ga2", "bonds_angstrom": {"Cl218": 2.237, "As1": 2.451, "As14": 2.461, "As3": 2.47}, "bond_angles_degrees": [87.2, 105.3, 109.5, 115.7, 115.8, 121.2]}]}, "near_atoms_in_HSE06_angstrom": {"start": {"H219": [-0.22, -0.94, -0.01], "Cl218": [-1.23, -1.67, -0.37], "As7": [1.43, 0.9, 0.57], "O132": [0.51, -0.48, -2.29], "Hf170": [0.39, 1.65, -2.07], "Ga24": [0.21, 0.75, 2.73], "O118": [-1.42, 0.99, -2.43], "Ga8": [2.79, -1.19, 0.4], "As14": [-1.13, -1.31, 2.82], "Hf184": [-1.21, -1.01, -3.29], "Ga2": [-3.3, -1.34, 1.58], "O106": [-2.35, 2.72, -0.8], "As9": [1.64, -3.37, 0.29], "O209": [-3.01, -0.82, -2.42], "O161": [0.24, 3.58, -1.69], "Ga5": [-2.89, 2.59, 1.07], "As17": [-1.18, 2.75, 2.77], "Ga11": [3.02, 2.73, 0.89], "Ga19": [0.4, -3.27, 2.49], "O153": [-0.86, -3.13, -2.85], "As1": [-4.35, 0.72, 0.66], "H110": [0.95, 4.85, -0.27], "As3": [-4.31, -3.41, 0.56], "Ga28": [-2.56, -1.29, 4.81], "Ga18": [-5.56, 0.68, 2.78], "Ga13": [-5.47, -3.23, 2.7], "As25": [-4.04, -3.24, 4.72]}, "top, those over 0.1 Å from the start": {"H219": [0.0, 0.0, 0.0], "Cl218": [-1.13, -1.19, -0.29], "As7": [1.42, 0.78, 0.69], "Ga24": [0.17, 0.7, 2.83], "Ga2": [-3.14, -1.31, 1.34]}, "end, those over 0.1 Å from the start": {"H219": [-0.11, 1.42, -0.07], "Cl218": [-1.13, -1.66, -0.42], "As7": [1.53, 0.84, 0.66], "Ga8": [2.83, -1.28, 0.34], "Ga2": [-2.85, -1.42, 0.99], "As1": [-4.18, 0.61, 0.71]}}, "other_routes_in_r²SCAN": ["Its start relaxed to the end's bonds, or most of the way."], "run_times": ["r²SCAN relaxation in our DFT code (217 atoms): 143 s on 16 vCPUs (AMD EPYC).", "r²SCAN single point with a search for lower states in our DFT code, 5 runs (216 to 218 atoms): 197 to 289 s each on 32 vCPUs (AMD EPYC, Intel Xeon).", "sketches of the reaction's routes from a model of springs: 4 s on 2 vCPUs (AMD EPYC).", "searches for saddles and their ends with a learned potential, and not DFT (218 atoms): 15 s on one shared H100.", "r²SCAN single point in our DFT code, 2 runs (218 atoms): 108 to 115 s each on 32 vCPUs (AMD EPYC).", "r²SCAN relaxation of a reaction's end in our DFT code, 6 runs (216 to 218 atoms): 237 to 2,344 s each on 32 vCPUs (AMD EPYC, Intel Xeon).", "search of the reaction's routes with the learned potential PET-MAD (218 atoms): 476 s on 16 vCPUs (Intel Xeon).", "r²SCAN elastic band in our DFT code (218 atoms): 6,454 s on 32 vCPUs (AMD EPYC 9755).", "r²SCAN relaxation of a reaction's end in our DFT code (217 atoms): 391 s on 16 vCPUs (Intel Xeon).", "r²SCAN single point with a search for lower states in our DFT code (217 atoms): 21 s on one H100.", "HSE06 relaxation in our DFT code (217 atoms): 416 s on 32 vCPUs (AMD EPYC).", "HSE06 single point with a search for lower states in our DFT code, 6 runs (216 to 218 atoms): 64 to 79 s each on one H100.", "HSE06 relaxation of a reaction's end in our DFT code, 3 runs (217 to 218 atoms): 27 to 49 s each on one H100.", "HSE06 elastic band in our DFT code (218 atoms): 755 s on one H100.", "HSE06 relaxation of a reaction's end in our DFT code (216 atoms): 1,020 s on 32 vCPUs (Intel Xeon).", "HISS single point with a search for lower states in our DFT code, 5 runs (216 to 218 atoms): 79 to 131 s each on one H100.", "HISS single point with a search for lower states in our DFT code (217 atoms): 97 s on one H200.", "RPBE single point with a search for lower states in our DFT code, 5 runs (216 to 218 atoms): 167 to 240 s each on 32 vCPUs (AMD EPYC, Intel Xeon).", "RPBE single point with a search for lower states in our DFT code (217 atoms): 16 s on one H100.", "r²SCAN+rVV10 single point with a search for lower states in our DFT code, 5 runs (216 to 218 atoms): 193 to 355 s each on 32 vCPUs (AMD EPYC, Intel Xeon).", "r²SCAN+rVV10 single point with a search for lower states in our DFT code (217 atoms): 15 s on one H100.", "LC-ωPBE single point with a search for lower states in our DFT code, 5 runs (216 to 218 atoms): 147 to 191 s each on one H100.", "LC-ωPBE single point with a search for lower states in our DFT code (217 atoms): 142 s on one H200.", "r²SCAN displacements of hydrogen in our DFT code, 3 runs (218 atoms): 342 to 1,315 s each on 32 vCPUs (AMD EPYC, Intel Xeon)."]}